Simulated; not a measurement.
{"formula": "ScNi", "space_group": "Pm-3m", "property": "relaxed structure and ground state", "method": {"name": "PBEsol", "program": "dft", "in_general": "The crystal is relaxed with density functional theory in a plane-wave PAW code, using PBEsol, a GGA functional, with spin. DFT starts from a learned potential's guess (PET-MAD or PET-OMat) where that lies near the starting structure, and from the starting structure too where the guess goes far. A few collinear magnetic orders are tried wherever a moment survives, and the relaxation keeps the starting symmetry unless such an order lowers it. All this is at 0 K, for perfectly ordered crystals, without zero-point energy, spin–orbit coupling, a Hubbard U or long-range dispersion forces."}, "values": {"volume_Å3_per_atom": 15.21, "density_g_per_cm3": 5.66, "formation_energy_eV_per_atom": -0.502, "band_gap_eV": 0.0, "magnetic_order": "none"}, "structure": {"cell": {"a": 3.122}, "sites": [["Sc", "1a", 0, 0, 0], ["Ni", "1b", 0.5, 0.5, 0.5]], "relaxed_in": "PBEsol", "starting_structure": "a measured one from the Crystallography Open Database", "before_relaxation": {"space_group": "Pm-3m", "cell": {"a": 3.171}, "sites": [["Sc", "1a", 0, 0, 0], ["Ni", "1b", 0.5, 0.5, 0.5]]}}, "measured": ["Measured at an unlisted temperature: a = 3.171 Å (Transactions of the Metallurgical Society of AIME 224, 1082, 1962; COD 1523178). The relaxed volume is 4.6% smaller."], "notes_on_the_results": {"notes": ["Relaxed ScNi: space group Pm-3m, 2 atoms in the primitive cell, 15.21 Å³ per atom, 5.66 g/cm³", "Neighbours: Sc has 8 Ni at 2.70 Å and 6 Sc at 3.12 Å. Ni has 8 Sc at 2.70 Å and 6 Ni at 3.12 Å.", "Formation energy: −0.502 eV per atom, from hcp Sc (space group P6_3/mmc) and ferromagnetic fcc Ni (space group Fm-3m).", "Magnetism: no moments. No lower state came from starting with parallel or opposed spins.", "Band gap (PBEsol): none, so it is a metal. The density of states at the Fermi level, averaged over about 0.1 eV, is 0.67 per eV per atom."]}, "run_times": {"this_calculation": ["PBEsol single point, 8 runs: from 1 s (2 atoms, 2,048 k-points, light settings) to 19 s (4 atoms, 1,024 k-points, spin-polarised, light settings) on 4 vCPUs (Intel Xeon), summing to 46 s.", "PBEsol relaxation, 2 runs (2 atoms): 6 s (2,916 k-points, 5 steps) and 7 s (6,912 k-points, 4 steps) on 4 vCPUs (Intel Xeon).", "PBEsol single point with band energies (2 atoms, 1,458 k-points, bands at 231 k-points): 3 s on 4 vCPUs (Intel Xeon).", "Together these used 4.1 vCPU-minutes."]}}